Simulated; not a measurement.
{"formula": "BaSrMgRh", "space_group": "R3m", "property": "orbital make-up of the electronic states", "method": {"name": "r²SCAN+rVV10, with Löwdin's projections of the states", "program": "our DFT code", "known_error": "In our tests on 61 crystals, our DFT code and VASP agreed within 0.05 eV on a centre and 1 point on a share nine times in ten, but another choice of orbitals often changes a share by 10 to 60% of itself, and typically moves a centre by 0.1 eV, or by 0.3 for an early metal's d and 0.7 for a metal's p."}, "notes": ["Our DFT code projects the states on free atoms' orbitals, made orthogonal by Löwdin's method, and our own script averages over energy, so counts and shares are approximate.", "A shell's centre is the mean energy of the middle 80% of its filled states, over all its element's atoms, and its marks are the means around their 10% and 90% points. Its count includes its share of the bonds, so a formally empty shell has one too.", "Energies are from the Fermi level, and states are counted down to −12 eV, or −17 for Ba 5p. A shell may have gaps between its marks, so its centre is a mean and needn't be a level. Weight in a distant band can pull a mark far out, and the centre too.", "Densities of states are of both spins, and are converged to about 5%, except beside narrow peaks and in dips. Those at the Fermi level are averaged over about 0.1 eV, so beside a steep edge they take in its tail.", "The empty d shells of Ba and Sr are projected on for the shares, and not for the counts.", "The d shells of Ba and Sr are wide enough to take in part of the neighbours' states, so their weight at the Fermi level can be too high.", "These states are calculated without spin–orbit coupling, which would split Ba 5p."], "caution": "Some of these results are doubtful; see the notes after them.", "structure": {"cell": {"a": 4.525, "c": 24.581}, "sites": [["Ba", "3a", 0, 0, 0], ["Sr", "3a", 0, 0, 0.1726], ["Mg", "3a", 0, 0, 0.7571], ["Rh", "3a", 0, 0, 0.4209]], "relaxed_in": "r²SCAN+rVV10", "starting_structure": "a calculated one from the Alexandria database"}, "values": {"filled_shells": {"Ba 5p": {"electrons_per_atom": 6.0, "centre_eV": -14.12, "lower_mark_eV": -14.3, "upper_mark_eV": -14.0}, "Rh 4d": {"electrons_per_atom": 9.1, "centre_eV": -1.76, "lower_mark_eV": -2.4, "upper_mark_eV": -1.3}}, "states_at_the_fermi_level_per_eV_per_atom": 0.66, "mean_states_per_eV_per_atom_in_ranges_from_the_fermi_level": {"−1.5 to 0 eV": 0.62, "−0.3 to 0 eV": 0.66, "0 to 0.3 eV": 0.65, "0 to 1.5 eV": 0.96}, "shares_at_the_fermi_level_percent": {"Ba 5d": 23, "Sr 4d": 22, "Rh 4d": 14, "the rest": 41}, "states_at_the_fermi_level_per_eV_per_atom_of_its_element": {"Ba 5d": 0.62, "Sr 4d": 0.58, "Rh 4d": 0.36}}, "ground_state": {"method": "r²SCAN+rVV10", "program": "our DFT code", "energy_above_hull_meV_per_atom": 83, "magnetic_order": "ferromagnetic", "kind_of_order_is_decided_in_this_method": false}, "notes_on_the_results": {"notes": ["Within 1.5 eV of the Fermi level the density of states, per eV and atom and averaged over about 0.1 eV, is highest (3.38) at the lower end of that range. Within 1.5 eV of the Fermi level it is lowest (0.24) at −0.45 eV.", "The rest of the states lies in shells that aren't named, such as most elements' outer s, or in no orbital, as between the atoms. At the Fermi level it is so large that the named shells are a poor description. Most metals' empty p shells aren't projected on, so their neighbours' counts and shares take in part of that weight.", "The remaining notes are on the crystal's structure and ground state.", "The magnetic order is undecided, since no order with opposed spins was tried. DFT often gives a metal weak moments that the real one lacks, so this one's may not be real."]}, "run_times": {"this_property": ["Our DFT code, r²SCAN+rVV10 single point with density of states, 2 runs (4 atoms, 9×9×9 k-mesh, 17×17×17 k-mesh for the density of states, spin-polarised): 63 to 65 s each on 16 vCPUs.", "Of these, the runs added for the analysis of the shells (methods run: r²SCAN+rVV10) used 17 vCPU-minutes.", "Of these, the runs added for the analysis of the Fermi level (methods run: r²SCAN+rVV10) used 17 vCPU-minutes.", "A calculation may also rest on runs that weren't added for it."]}}